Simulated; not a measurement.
{"formula": "Rb2SiS4", "space_group": "C2/m", "property": "refractive index and optical absorption", "method": {"name": "r²SCAN+rVV10 by independent particles, moved to HSE06's gap, without excitons, local fields, phonons or spin–orbit coupling", "program": "dft", "known_error": "In our tests on 54 crystals with direct gaps over 1.2 eV, it missed the refractive index measured below the gap by 3% on average, while Abbe numbers were about a quarter too high, and absorption near the edge was often only half the measured."}, "notes": ["Local fields, which are strong in a molecule or a molecular ion, would lower the index most along its bonds, and can halve the birefringence.", "The onsets share the error of HSE06's gap. In our tests on 150 semiconductors to which it gave 1 to 4 eV, HSE06 missed the measured gap by 0.3 eV on average, and was up to about 1 eV too narrow in ionic ones.", "Coordinates of k are in the reciprocal axes of the conventional cell.", "The remaining notes are on the crystal's structure and ground state.", "The gap in r²SCAN+rVV10 is typically 20 to 30% too narrow, by our tests."], "values": {"refractive_index_at_long_wavelengths": 1.98, "electronic_permittivity": 3.91, "refractive_index_at_589_nm": 2.04, "refractive_index_at_589_nm_by_polarisation": {"along b": 1.92, "at 11° from c": 1.96, "at 21° from a": 2.23}, "birefringence_at_long_wavelengths": 0.262, "birefringence_at_589_nm": 0.308, "abbe_number": 21, "onset_of_direct_absorption_at_1_per_μm_eV": 4.04, "onset_above_band_gap_eV": 0.44, "onset_of_direct_absorption_at_10_per_μm_eV": 4.22, "direct_absorption_at_589_nm_per_μm": 0, "efficiency_of_an_ideal_solar_cell_0.5_μm_thick_by_direct_absorption_percent": 0.1}, "structure": {"cell": {"a": 14.055, "b": 7.068, "c": 9.361, "beta": 122.52}, "sites": [["Rb", "4i", 0.0861, 0, 0.3494], ["Rb", "4i", 0.3383, 0, 0.2106], ["Si", "4i", 0.3416, 0, 0.793], ["S", "4i", 0.1829, 0, 0.7568], ["S", "4i", 0.3741, 0, 0.6035], ["S", "8j", 0.085, 0.2562, 0.0374]], "relaxed_in": "r²SCAN+rVV10", "starting_structure": "a guess, made by putting other elements into another crystal's structure, and relaxing or resizing it with learned potentials"}, "ground_state": {"method": "r²SCAN+rVV10", "program": "dft", "energy_above_hull_meV_per_atom": 0, "magnetic_order": "none"}, "notes_on_the_results": {"notes": ["Every transition is moved up by 0.80 eV, which makes the least direct gap 3.62 eV, as in HSE06. That is also its band gap, to within 0.02 eV.", "The transition across r²SCAN+rVV10's least direct gap, at the zone-boundary point k = (1, 0, −0.5), is forbidden or nearly so: its Kane energy 2|p|²/m is under 0.01 eV. The first transition at that point whose mean Kane energy is 1 eV or more lies 1.06 eV higher.", "Direct absorption that is under 1 per μm, but can still matter in a thick piece, begins at the least direct gap of 3.62 eV.", "Some polarisation reaches 1 per μm at 3.90 eV, and at 4.17 eV all of them do, a spread of 0.27 eV. The first polarisation lies along b and the last along c, 90° apart. In between, the strongest absorption falls back to 0.92 per μm, at 4.02 eV.", "Up to 11 eV, the mean ε₂, smoothed by 0.1 eV, has 5 peaks, of which the lowest in energy and the most prominent are 3.8 at 4.8 eV, 5.2 at 6.5 eV, 6.6 at 8.4 eV and 6.5 at 9.3 eV."]}, "run_times": {"this_property": ["HSE06 single point with band energies (14 atoms, 30 k-points, bands at 4 k-points): 18 s on 16 vCPUs (AMD EPYC).", "r²SCAN+rVV10 single point with independent-particle optics (14 atoms, 45 k-points, 116 bands, k·p interpolation between the k-points): 51 s on 4 vCPUs (AMD EPYC).", "r²SCAN+rVV10 single point with independent-particle optics (14 atoms, 45 k-points, 1 k-point for the optics, 30 empty bands): 29 s on 4 vCPUs (AMD EPYC).", "Together these used 10 vCPU-minutes."]}}